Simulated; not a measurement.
{"material": "amorphous Al₄₆Hf₃₁Si₁₈Ti₅ oxide", "family": "amorphous high-κ oxides", "design": {"base": "Al", "second": "Ti", "second_percent": 5, "third": "Hf", "third_percent": 31, "fourth": "Si", "fourth_percent": 18, "nitrogen": 0}, "nominal_atomic_percent": {"Al": 16.61, "Hf": 11.19, "O": 63.9, "Si": 6.5, "Ti": 1.81}, "method": "One cell of this glass, which learned potentials quenched from the melt and DFT then relaxed. One cell's values scatter about the glass's. Springs kept the hot anions from pairing. So fast a quench leaves more disorder than a real glass has, and the composition may really crystallise or unmix. VASP then calculated the cells in r²SCAN+rVV10 at one k-point, without spin. A cell counts as relaxed if no force is over 0.15 eV/Å. A learned potential proposes how the ions follow a strain or a field, and directions in which it slides are pinned. That can leave one cell's modulus a fifth too high. The moduli are Voigt's averages, an upper bound. Neighbours are counted within 1.32 times the cation's usual distance to its three nearest anions, and their means are over the cations. The mean bond length averages each kind of bond's median. The formation energy is from the elements' crystals and molecules, whose runs had their own cutoff and k-meshes, with no correction. The electrons' responses are plain r²SCAN's. The spectrum is of independent electrons on a finer mesh, with the empty bands raised by HSE06's shift. Tauc's line is fitted where α is 30,000 to 200,000 per cm, and no gap is given where it ends well below the cells' lowest transitions. The index is at 633 nm, from ε∞ in a finite field, with that spectrum's dispersion.", "check_against_measurements": {"summary": "Against measurements on dense films and bulk glasses of oxides and oxynitrides, this method's mean error, and its root-mean-square error in a change, were: density 1% low and 5% (45 cases); Young's modulus 18% low and 21% (29 cases); index 1% high and 3% (34 cases); dielectric constant κ 3% low and 37% (76 cases); Tauc gap 13% low and 23% (31 cases, and 1 with no value). Over amorphous materials of all sorts, they were 1% high and 2% for 50 bond lengths, and 1% high and 13% for 53 coordination numbers. No formation energy or thermal conductivity was compared.", "properties": {"density": {"bar": "met", "least_change_taken_as_resolved": "12%"}, "Young's modulus": {"bar": "missed, with an error in a change of 21% (23% among films), against a bar of 11% and 64% for predicting no change", "least_change_taken_as_resolved": "26%"}, "refractive index": {"bar": "missed, with an error in a change of 4.1% among films, against a bar of 3.5% and 19% for predicting no change", "least_change_taken_as_resolved": "7%"}, "dielectric constant κ": {"bar": "missed, with an error in a change of 37% (45% among films), against a bar of 15% and 90% for predicting no change", "least_change_taken_as_resolved": "57%"}, "Tauc gap": {"bar": "missed, with an error in a change of 23%, against a bar of 9% and 39% for predicting no change", "least_change_taken_as_resolved": "26%"}, "mean bond length": {"bar": "missed, with an error in a change of 2.7% among films, against a bar of 2% and 22% for predicting no change", "least_change_taken_as_resolved": "4%"}, "mean coordination number": {"bar": "missed, with an error in a change of 13% (15% among films), against a bar of 10% and 69% for predicting no change", "least_change_taken_as_resolved": "17%"}}}, "atoms_in_the_cell": {"Al": 16, "Hf": 11, "O": 62, "Si": 6, "Ti": 2}, "density_g_per_cm3": 5.244, "youngs_modulus_gpa": 142.926, "mean_coordination": 5.057, "mean_bond_length_angstrom": 1.913, "formation_energy_ev_per_atom": -3.331, "static_dielectric_constant": 9.614, "refractive_index": 1.811, "tauc_gap_ev": 4.828, "bulk_modulus_gpa": 124.905, "shear_modulus_gpa": 54.581, "electronic_dielectric_constant": 3.21, "hse06_gap_between_levels_at_gamma_ev": 5.156, "failures": [], "structure_from_the_learned_potential": {"cubic_cell_side_angstrom": 10.501, "positions_angstrom": {"Al": [[5.286, 4.855, 4.336], [9.371, 6.702, 0.501], [4.723, 6.821, 6.746], [1.487, 7.686, 1.882], [9.991, 9.609, 0.595], [1.263, 7.467, 9.367], [8.568, 4.9, 3.608], [9.131, 5.932, 8.017], [6.548, 5.732, 1.526], [2.001, 8.529, 6.372], [4.555, 0.809, 9.03], [0.519, 4.498, 1.99], [7.069, 1.252, 7.244], [3.909, 6.344, 1.95], [9.217, 0.76, 5.168], [8.027, 8.035, 2.789]], "Hf": [[1.93, 5.843, 4.78], [4.694, 2.918, 1.214], [5.992, 1.911, 4.172], [10.494, 3.41, 6.805], [6.933, 4.456, 6.577], [9.158, 1.8, 1.812], [7.203, 3.918, 9.802], [6.461, 0.031, 1.384], [3.463, 3.706, 6.853], [9.64, 9.153, 7.79], [3.806, 5.399, 9.692]], "O": [[8.935, 4.632, 6.559], [0.223, 6.206, 1.607], [2.476, 3.781, 8.833], [5.37, 3.296, 5.895], [9.968, 2.293, 5.387], [4.425, 5.323, 7.696], [5.962, 9.161, 10.192], [3.642, 4.914, 5.091], [7.477, 1.141, 5.528], [0.238, 2.139, 8.348], [6.535, 3.916, 1.342], [0.965, 8.981, 2.931], [9.443, 3.767, 2.53], [5.426, 1.42, 10.436], [5.18, 3.869, 9.756], [5.129, 1.115, 2.458], [8.998, 8.239, 1.286], [1.077, 8.395, 7.871], [7.478, 1.558, 2.746], [9.918, 9.956, 6.086], [2.83, 2.337, 1.71], [1.567, 4.545, 6.396], [9.302, 7.216, 6.731], [2.432, 6.553, 3.0], [1.837, 0.941, 3.639], [3.539, 10.045, 9.666], [5.297, 5.922, 2.91], [3.177, 7.267, 6.025], [7.822, 6.26, 2.71], [7.83, 8.678, 8.385], [4.629, 3.326, 3.381], [9.728, 0.506, 3.488], [3.859, 1.641, 7.608], [8.391, 0.146, 0.832], [4.845, 0.669, 5.237], [0.874, 7.63, 5.266], [1.657, 5.791, 9.902], [6.609, 8.988, 2.531], [3.522, 4.769, 1.117], [10.155, 10.36, 9.476], [2.787, 2.263, 5.509], [5.203, 6.53, 0.406], [0.907, 8.431, 0.321], [7.146, 4.117, 4.387], [5.327, 8.051, 7.842], [5.946, 6.035, 5.704], [8.0, 5.601, 0.291], [0.668, 3.612, 0.479], [0.348, 0.527, 1.401], [3.173, 7.383, 9.177], [8.835, 8.226, 4.297], [2.631, 10.111, 6.282], [7.424, 5.406, 8.361], [1.518, 4.083, 3.422], [8.567, 0.739, 7.954], [9.93, 5.788, 4.453], [7.016, 2.866, 7.945], [5.946, 0.1, 8.036], [10.279, 4.622, 8.634], [9.852, 7.072, 9.29], [3.286, 7.974, 1.334], [8.773, 2.375, 10.175]], "Si": [[6.325, 9.052, 8.573], [1.079, 4.288, 9.584], [9.768, 7.281, 5.157], [0.731, 0.044, 2.945], [9.549, 1.358, 9.088], [3.515, 0.901, 6.105]], "Ti": [[4.115, 8.472, 10.266], [2.663, 2.595, 3.423]]}}, "structure_relaxed_by_dft": {"cubic_cell_side_angstrom": 10.496, "positions_angstrom": {"Al": [[5.287, 4.849, 4.334], [9.365, 6.694, 0.502], [4.726, 6.82, 6.726], [1.485, 7.674, 1.889], [9.991, 9.602, 0.599], [1.269, 7.467, 9.366], [8.572, 4.894, 3.61], [9.121, 5.929, 8.015], [6.55, 5.725, 1.521], [1.999, 8.527, 6.371], [4.566, 0.822, 9.026], [0.526, 4.491, 1.988], [7.069, 1.244, 7.241], [3.913, 6.341, 1.953], [9.211, 0.751, 5.169], [8.013, 8.03, 2.784]], "Hf": [[1.926, 5.847, 4.787], [4.679, 2.921, 1.218], [5.99, 1.91, 4.168], [10.486, 3.421, 6.792], [6.921, 4.457, 6.579], [9.152, 1.797, 1.808], [7.189, 3.906, 9.797], [6.461, 0.045, 1.384], [3.469, 3.714, 6.849], [9.64, 9.143, 7.791], [3.814, 5.413, 9.686]], "O": [[8.925, 4.633, 6.548], [0.228, 6.199, 1.603], [2.478, 3.769, 8.817], [5.369, 3.298, 5.88], [9.96, 2.286, 5.383], [4.435, 5.332, 7.69], [5.952, 9.156, 10.188], [3.645, 4.91, 5.086], [7.475, 1.133, 5.525], [0.235, 2.144, 8.334], [6.525, 3.909, 1.331], [0.954, 8.971, 2.932], [9.444, 3.761, 2.529], [5.45, 1.428, 10.429], [5.159, 3.861, 9.74], [5.115, 1.123, 2.455], [8.996, 8.232, 1.288], [1.084, 8.385, 7.869], [7.464, 1.555, 2.73], [9.917, 9.94, 6.078], [2.817, 2.332, 1.724], [1.569, 4.557, 6.389], [9.299, 7.211, 6.732], [2.432, 6.54, 2.998], [1.816, 0.948, 3.658], [3.54, 10.066, 9.682], [5.303, 5.904, 2.902], [3.172, 7.262, 6.023], [7.828, 6.25, 2.707], [7.832, 8.666, 8.4], [4.628, 3.327, 3.375], [9.706, 0.498, 3.484], [3.874, 1.649, 7.605], [8.395, 0.141, 0.826], [4.838, 0.672, 5.236], [0.873, 7.633, 5.267], [1.669, 5.788, 9.867], [6.595, 8.981, 2.513], [3.515, 4.771, 1.113], [10.159, 10.351, 9.476], [2.781, 2.269, 5.517], [5.205, 6.524, 0.41], [0.91, 8.425, 0.326], [7.147, 4.11, 4.381], [5.332, 8.045, 7.821], [5.946, 6.035, 5.69], [7.997, 5.593, 0.287], [0.677, 3.614, 0.476], [0.353, 0.533, 1.407], [3.178, 7.402, 9.181], [8.817, 8.222, 4.294], [2.616, 10.114, 6.287], [7.413, 5.399, 8.358], [1.517, 4.085, 3.422], [8.566, 0.727, 7.949], [9.932, 5.788, 4.449], [7.011, 2.856, 7.944], [5.948, 0.096, 8.039], [10.268, 4.617, 8.625], [9.849, 7.066, 9.287], [3.281, 7.971, 1.349], [8.769, 2.372, 10.165]], "Si": [[6.323, 9.038, 8.572], [1.083, 4.279, 9.568], [9.762, 7.285, 5.155], [0.723, 0.041, 2.952], [9.55, 1.353, 9.081], [3.509, 0.905, 6.109]], "Ti": [[4.098, 8.49, 10.281], [2.655, 2.598, 3.439]]}}, "run_times": ["melt and quench on the learned potential PET-MAD-S 1.6 (with VASP's single points, to correct its pressure), 6 runs (97 to 102 atoms): 3,020 to 7,319 s each on 4 vCPUs (AMD EPYC, Intel Xeon).", "r²SCAN+rVV10 relaxation in VASP, 6 runs (97 to 102 atoms): 266 to 1,502 s each on 16 vCPUs (AMD EPYC, Intel Xeon).", "r²SCAN response to a field in VASP, 4 runs (97 to 102 atoms): 1,308 to 2,077 s each on 16 vCPUs (AMD EPYC).", "r²SCAN+rVV10 force constants in VASP, 4 runs (97 to 102 atoms): 507 to 1,173 s each on 16 vCPUs (AMD EPYC, Intel Xeon).", "r²SCAN+rVV10 elastic constants in VASP, 6 runs (97 to 102 atoms): 657 to 1,997 s each on 16 vCPUs (AMD EPYC, Intel Xeon).", "HSE06 levels in VASP, 4 runs (97 to 102 atoms): 182 to 725 s each on 16 vCPUs (AMD EPYC).", "r²SCAN optical spectrum in VASP, 4 runs (97 to 102 atoms): 647 to 880 s each on 16 vCPUs (AMD EPYC)."]}